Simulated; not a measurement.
{"formula": "ZnWO3F2", "space_group": "Cmcm", "property": "point defect", "of": {"defect": "F vacancy"}, "method": {"name": "r²SCAN supercell at one k-point, searched from several starting structures in PBEsol, corrected for its size, and set against HSE06's band edges", "program": "VASP 6.6.1, with our DFT code for the band edges and the permittivity, and pydefect 0.10.1 for the correction", "known_error": "Seven anion vacancies' levels were 0.6 eV from measured ones on average; formation energies were 0.5 eV off for Schottky and Frenkel pairs, nearly all in halides, and a like calculation of neutral oxygen vacancies was 0.8 eV off."}, "notes": ["Charges from +1 to −1 were calculated, in a supercell of 70 atoms whose images lie 9.6 Å apart. There, at one mean-value k-point, away from Γ, VASP relaxed seven defect structures with PBEsol, and then, with r²SCAN, the best at each charge that the defect held. A relaxation stops, often at its first step in the second functional, once it is predicted to gain under 4 meV more in the first or 8 meV in the second, and that gain is counted. One that runs out of steps may have up to 50 meV left. The size correction (after Kumagai and Oba) uses a static permittivity of 9 to 62 by axis.", "Only the nearest neighbours are listed, so longer bonds may be left out. In such a compound of W, HSE06's gap may be too wide as well as too narrow, and the levels' depths err with it. The edges' error also passes into the formation energies of charged states, and of those with a shallow or localised carrier.", "The remaining notes are on the crystal's structure and ground state.", "In a wide-gap oxide of Ti, V, Nb, Ta, Mo or W, the gap in r²SCAN is typically 0 to 15% below the measured edge of absorption, by our tests."], "caution": "Some of these results are doubtful; see the notes after them.", "values": {"host_band_gap_eV": 5.04, "stable_charges": [1, 0], "further_charges_may_be_stable": true, "transition_levels": [{"charges": "+1/0", "above_valence_band_eV": 4.43, "below_conduction_band_eV": 0.61, "kind": "electron localised at the defect"}], "formation_energy_with_fermi_level_at_valence_band_top_eV": {"+1": -2.94, "0": 1.49, "-1": 6.58}, "formation_energy_with_fermi_level_in_mid_gap_eV": -0.43, "growth_for_these_energies": {"favours_the_defect": "most", "chemical_potentials_from_elements_at_0_K_eV": {"F": -3.23}, "in_equilibrium_with": ["the phases into which the crystal would decompose, in its place", "solid ZnF₂ from the Materials Project", "solid WO₃ from the Materials Project", "solid W₉O₂₆ (structure by analogy)", "solid ZnWO₄ from the Materials Project"]}, "opposite_growth": {"chemical_potentials_from_elements_at_0_K_eV": {"F": -2.47}, "in_equilibrium_with": ["the phases into which the crystal would decompose, in its place", "O₂ gas at 1000 K and 1 bar", "solid WO₃ from the Materials Project", "solid WO₂F₂ from the Materials Project"], "adds_to_formation_energy_eV": 0.76}, "unpaired_electrons": {"+1": 0, "0": 1}, "capture_of_a_carrier": {"charge_before": 0, "captures": "hole", "zero_phonon_line_eV": 4.43, "relaxation_energy_eV": 1.03, "mean_phonon_energy_meV": 88, "huang_rhys_factor": null, "classical_barrier_to_nonradiative_capture_eV": 2.8, "emission_peak_if_radiative_eV": 3.4, "emission_width_at_300_K_eV": 0.73}}, "structure": {"cell": {"a": 3.655, "b": 10.042, "c": 9.627}, "sites": [["Zn", "4a", 0, 0, 0], ["W", "4c", 0, 0.2686, 0.25], ["O", "4c", 0, 0.8136, 0.25], ["O", "8f", 0, 0.157, 0.11], ["F", "8f", 0, 0.4296, 0.1095]], "relaxed_in": "r²SCAN", "starting_structure": "a calculated one from the Open Quantum Materials Database"}, "ground_state": {"method": "r²SCAN", "program": "our DFT code", "energy_above_hull_meV_per_atom": 14, "magnetic_order": "none"}, "notes_on_the_results": {"notes": ["Aligned by the mean electrostatic potential, HSE06's valence-band top lies 0.82 eV below r²SCAN's, and its conduction-band bottom 0.42 eV above r²SCAN's, whose gap is 3.81 eV with the supercell's settings. These values leave out spin–orbit coupling, which narrows the ground state's gap by 0.03 eV. Unless it is said below, a deep level stays put while those edges move, so its depth changes by that edge's shift.", "At the level (+1/0) the electron is localised on a single W (one with 1 F and 4 O neighbours). Its energy is taken from the orbital that it fills, in the distorted cell with that orbital empty, since r²SCAN would spread it out, and moves with the conduction-band bottom from r²SCAN to HSE06. It isn't known whether the defect can turn negative, since no starting structure put a second electron into the first one's distortion.", "At a charge of +1, its nearest W (at first 2.11 Å away) moves about 0.15 Å outwards, its 2 nearest Zn (at first 2.22 Å away) move about 0.4 Å outwards, its nearest F (at first 2.54 Å away) moves about 0.15 Å inwards, and its 2 nearest O (at first 2.55 Å away) move about 0.25 Å inwards. At a charge of 0 the defect has the localised electron. 62% of its orbital is on one W, with 13% on one O nearby. The W's 4 bonds to O, of 1.73 to 1.87 Å, change by between −0.01 and +0.08 Å, and its bond to F, of 2.10 Å, hardly changes.", "At a charge of −1 it or the atoms near it can rearrange, but the best such structure that was found misses being stable by 0.06 eV where it comes nearest: one Zn atom nearby moves 1.0 Å towards the site, and then has 3 O at 2.00 to 2.37 Å and 1 F at 2.20 Å, while one other Zn atom moves 0.8 Å towards the site.", "These energies put the crystal 14 meV per atom above its competing phases of other formulas, which is within the functional's error, so it is taken as level with them, which narrows the chemical potentials' range or fixes them.", "At a charge of 0 the defect can capture a hole from the valence-band top, which frees 4.43 eV. The atoms then move, by 3.9 amu^½ Å in mass-weighted distance, and give 1.03 eV to phonons, so the emission peaks at 3.40 eV. Of that relaxation, 0.44 eV is the correction for the cell's size, mostly for the ions' polarisation beyond it. The motion and its forces are only those within the cell. By the forces that set off that motion, the phonons' mean energy is 88 meV, and so the Huang–Rhys factor is 12. That makes the band 0.71 eV wide at half its height in the cold, and 0.73 eV at 300 K. The two states' parabolas cross 2.8 eV up, which is the classical barrier to capture without light. Any error in HSE06's gap passes into these energies. Stiff modes rule the phonons' mean energy, and far softer ones the atoms' motion, so that Huang–Rhys factor can't be trusted. The hole is taken from its band's edge, though by this method it first traps itself in this crystal, by 1.04 eV, which would lower the zero-phonon line by as much. In our tests in GaN, this method's emission peaks were 0.15 to 0.9 eV too low.", "By this method an electron also traps itself in the perfect crystal, by 0.40 eV, so no more than the rest of its depth binds it to the defect.", "F₂ and O₂ are taken as no richer than at 1000 K and 1 bar, and all else is at 0 K. With the Fermi level less than 2.94 eV above the valence-band top its energy is below zero, so it would form until it had pushed the Fermi level back.", "The remaining notes are on the crystal's structure and ground state.", "The crystal's relaxation began in space group P2_1/m with 14 atoms in the primitive cell, and ended within 0.03 Å of the higher symmetry of space group Cmcm."]}, "run_times": {"this_property": ["Our DFT code, r²SCAN single point, 2 runs (14 atoms): 8 s (60 k-points) and 16 s (234 k-points) on 4 vCPUs (AMD EPYC).", "Our DFT code, HSE06 single point with band energies (14 atoms, 30 k-points, bands at 7 k-points): 61 s on 16 vCPUs (AMD EPYC).", "Our DFT code, r²SCAN single point with band energies (14 atoms, 108 k-points, bands at 4 k-points): 12 s on 4 vCPUs (AMD EPYC).", "Our DFT code, r²SCAN DFPT Γ-point phonons, permittivity and Born charges with their ground state (14 atoms, 60 k-points, further k-points of its own for the field's response): 36 s on 16 vCPUs (AMD EPYC).", "pydefect, finite-size charge corrections, 9 runs: 2 to 4 s each on 4 vCPUs, summing to 23 s.", "Its runs, timed or not, include those on the perfect crystal, and any on an element, but not those behind its hull of competing phases."]}}